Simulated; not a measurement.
{"formula": "Ge8Te7Se", "space_group": "R3m", "property": "vacancy", "of": {"defect": "Ge vacancy", "site": ["Ge", "9b", 0.1585, 0.8415, 0.8318], "charge": 0}, "method": {"name": "r²SCAN+rVV10 supercell, relaxed in a fixed cell", "program": "dft", "known_error": "In 25 pure metals the vacancy's energy was 0.3 eV from the measured one on average and up to 1.1 eV off, and five vacancies other than O's in compounds with a gap were 0.2 to 1.1 eV too low; no alloy or metallic compound was checked, and of magnetic compounds only two oxides, whose O vacancies were 0.3 and 0.9 eV too high."}, "notes": ["It is in a supercell of 64 atoms that repeats every 12.0 Å.", "In the compound the chemical potential of Ge is at most its element's, and wherever it is lower, the vacancy costs less by as much.", "This functional tends to spread holes that may really be localised, with a distortion and a deep level, and no starting structure was made to localise a single one.", "Only the neutral defect was calculated, though in a crystal with a gap a charged one may cost less.", "An element's sites are numbered in the order in which the structure lists them.", "The values leave out spin–orbit coupling."], "caution": "Some of these results are doubtful; see the notes after them.", "structure": {"cell": {"a": 8.284, "c": 21.624}, "sites": [["Ge", "3a", 0, 0, 0], ["Ge", "3a", 0, 0, 0.4993], ["Ge", "9b", 0.1585, 0.8415, 0.8318], ["Ge", "9b", 0.1654, 0.8346, 0.334], ["Te", "3a", 0, 0, 0.2663], ["Te", "9b", 0.1665, 0.8335, 0.0991], ["Te", "9b", 0.1666, 0.8334, 0.5991], ["Se", "3a", 0, 0, 0.7716]], "relaxed_in": "r²SCAN+rVV10", "starting_structure": "an ordered model of a disordered alloy, made by putting other elements into a structure from the Materials Project or the Crystallography Open Database and relaxing it with the learned potential PET-OMat"}, "values": {"formation_energy_with_its_atom_put_in_its_element_eV": 0.12, "the_same_with_no_atom_moved_eV": 0.41, "element_as": "Ge (space group Fd-3m)", "change_of_net_moment_muB": 0.0}, "ground_state": {"method": "r²SCAN+rVV10", "program": "dft", "energy_above_hull_meV_per_atom": 37, "magnetic_order": "none"}, "notes_on_the_results": {"notes": ["Of the sites that DFT relaxed, the cheapest is Ge3.", "Relaxing moves the nearest atoms: 1 Se by 0.20 Å outwards; 2 Te by under 0.01 Å.", "The crystal's gap in r²SCAN+rVV10 is 0.43 eV, and the vacancy leaves 2.0 holes in the valence band or near it. Electrons or holes crowd the band of so small a cell, and an estimate of that, 0.26 eV, has been taken off the energy. Even so, the vacancy's energy can lie 0.5 eV from a lone one's.", "A learned potential (PET-OMat) gave DFT its first guesses, and found no other low minimum by pushing the atoms around this vacancy. 11 further starting structures for DFT, on three of the sites, had a new bond between two of the vacancy's anions. Those gave no clearly lower form. Also relaxed: Ge4, 0.04 eV higher (its largest move is Ge's 0.25 Å); Ge1, 0.17 eV higher (its largest move is Ge's 0.14 Å); Ge2, 0.18 eV higher (its largest move is Ge's 0.16 Å).", "The remaining notes are on the crystal's structure and ground state.", "In r²SCAN+rVV10, a gap as narrow as this crystal's is often half the real one, or less."]}, "run_times": {"this_property": ["The learned potential PET-OMat, relaxations of a supercell with a vacancy (63 atoms, 4 defect positions): 57 s on 16 vCPUs (AMD EPYC).", "r²SCAN+rVV10 relaxation in a fixed cell, 2 runs (63 atoms, 2×2×2 k-mesh): 4 s (6 steps) and 5 s (7 steps) on one H100 GPU.", "r²SCAN+rVV10 relaxation in a fixed cell, 14 runs (2×2×2 k-mesh): from 36 s (63 atoms, 6 steps) to 2.0 min (63 atoms, 8 steps) on 16 vCPUs (AMD EPYC), summing to 19 min.", "r²SCAN+rVV10 single point, 2 runs (63 atoms, 2×2×2 k-mesh, spin-polarised): 5 s each on one H100 GPU.", "r²SCAN+rVV10 single point, 30 runs (63 atoms): from 36 s to 1.8 min (both of those: 2×2×2 k-mesh, spin-polarised) on 16 vCPUs, summing to 38 min.", "r²SCAN+rVV10 single point, 6 runs: from 20 s (16 atoms, 32 k-points) to 1.8 min (63 atoms, 2×2×2 k-mesh) on 4 vCPUs (Intel Xeon), summing to 6.5 min.", "Together these used 16 vCPU-hours and 19 s of an H100.", "Its runs, timed or not, include those on the perfect crystal, but not any shared ones behind its element's energy."]}}